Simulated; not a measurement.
{"formula": "Cs2U(PO4)2", "space_group": "P-3m1", "property": "band gap", "method": {"name": "HSE06, without phonons or spin–orbit coupling", "program": "dft", "known_error": "We have no test on such magnets, and in our tests on four magnetic dioxides of actinides HSE06 missed the measured gap by 0.3 eV on average."}, "notes": ["The least direct gap is taken within one spin.", "Spin–orbit coupling, which is left out, splits a partly filled f shell, and may change this gap markedly.", "The remaining notes are on the crystal's structure and ground state.", "The ground state's moments on uranium are the spins alone, without the orbital moments that spin–orbit coupling brings. The real moments on uranium, and their order, may be quite different, or they may vanish.", "r²SCAN+U can choose the wrong magnetic order, or give one to a crystal that really has none."], "caution": "The crystal's structure or ground state is in some doubt; see the notes after the results.", "values": {"band_gap_eV": 3.33, "gap_type": "indirect, but nearly direct", "least_direct_gap_eV": 3.35, "least_direct_gap_at": "L", "band_gap_with_spin_orbit_eV": null, "sizes_of_the_largest_moments_within_atomic_spheres_μB": {"U": 1.69}}, "structure": {"cell": {"a": 5.689, "c": 9.5}, "sites": [["Cs", "2d", "1/3", "2/3", 0.3362], ["U", "1a", 0, 0, 0], ["P", "2d", "1/3", "2/3", 0.8054], ["O", "2d", "1/3", "2/3", 0.6466], ["O", "6i", 0.186, 0.814, 0.8629]], "relaxed_in": "r²SCAN+U (U = 1 eV on uranium)", "starting_structure": "a guess, made by putting other elements into another crystal's structure, and relaxing or resizing it with learned potentials"}, "ground_state": {"method": "r²SCAN+U", "program": "dft", "energy_above_hull_meV_per_atom": 0, "band_gap_eV": 1.88, "band_gap_with_spin_orbit_eV": 1.79, "magnetic_order": "ferromagnetic", "kind_of_order_is_decided_in_this_method": false}, "notes_on_the_results": {"notes": ["Both edges belong to the majority spin.", "HSE06 with spin–orbit coupling isn't set up here for magnets. The change that the coupling makes in r²SCAN+U would leave a gap of 3.24 eV, but what it does to this partly filled shell there needn't hold in HSE06.", "The remaining notes are on the crystal's structure and ground state.", "The magnetic order is undecided, since the lowest states are too close to rank with confidence.", "An order of the f orbitals strains the crystal by up to 0.6% and shifts atoms by up to 0.02 Å, which is averaged out in the structure that is given."]}, "run_times": {"this_property": ["HSE06 single point with band energies, with its SCF unconverged (13 atoms, 30 k-points, bands at 5 k-points, spin-polarised): 33 s on 16 vCPUs (AMD EPYC).", "HSE06 single point with band energies, 2 runs (13 atoms, 30 k-points, bands at 5 k-points, spin-polarised): 4.0 to 7.3 min each on 16 vCPUs.", "PBEsol+U single point, 2 runs (13 atoms, 16 k-points, spin-polarised): 16 to 47 s each on 4 vCPUs (Intel Xeon).", "PBEsol+U search for the lowest filling of the orbitals (13 atoms, 16 k-points, spin-polarised, light settings): 59 s on 4 vCPUs (Intel Xeon).", "Together these used 3.3 vCPU-hours."]}}